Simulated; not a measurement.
{"formula": "KBaMnBr5", "space_group": "C2/c", "property": "Bader charges", "method": {"name": "r²SCAN+U+rVV10 (U = 1.7 eV on Mn), with Bader's analysis of the density", "program": "our DFT code", "known_error": "In our tests on over 100 crystals, our DFT code's and VASP's mean charges of an element differed by 0.01 e in the median, and by about 0.3 e at most, in perchlorates, where our DFT code's match a calculation with all the electrons."}, "notes": ["A Bader charge is not an oxidation state: in a salt it's usually smaller, and in an alloy it also counts how the atoms share the space.", "Our own script averages the atoms' charges, and gives any maximum of the density on a bond between two like atoms of a non-metal or metalloid to those atoms.", "The remaining notes are on the crystal's structure and ground state.", "In our tests on five chlorides and bromides, the gap in r²SCAN with a U was up to 1.5 eV too narrow.", "r²SCAN+U+rVV10 can choose the wrong magnetic order, or give one to a crystal that really has none."], "caution": "The crystal's structure or ground state is in some doubt; see the notes after the results.", "values": {"mean_charges_e": {"K": 0.87, "Ba": 1.57, "Mn": 1.32, "Br": -0.75}, "mean_basin_volumes_Å3": {"K": 23.7, "Ba": 28.6, "Mn": 15.3, "Br": 45.9}}, "structure": {"cell": {"a": 9.589, "b": 13.122, "c": 10.532, "beta": 110.32}, "sites": [["K", "4e", 0, 0.3657, 0.25], ["Ba", "4a", 0, 0, 0], ["Mn", "4e", 0, 0.6825, 0.25], ["Br", "4e", 0, 0.123, 0.25], ["Br", "8f", 0.1499, 0.2051, 0.6534], ["Br", "8f", 0.155, 0.4309, 0.9415]], "relaxed_in": "r²SCAN+U+rVV10 (U = 1.7 eV on Mn)", "starting_structure": "a calculated one from the Alexandria database"}, "ground_state": {"method": "r²SCAN+U+rVV10", "program": "our DFT code", "energy_above_hull_meV_per_atom": 119, "magnetic_order": "ferromagnetic", "kind_of_order_is_decided_in_this_method": false}, "notes_on_the_results": {"notes": ["The basins leave out 4% of the cell, where the density is under 0.001 electrons per bohr³.", "The remaining notes are on the crystal's structure and ground state.", "The magnetic order is undecided, since the lowest states are too close to rank with confidence.", "The gap depends on the order: in r²SCAN+U+rVV10 and on the same k-points, another state, with opposed spins and no net moment, has a gap that is 0.22 eV wider."]}, "run_times": {"this_property": ["Our DFT code, r²SCAN+U+rVV10 single point with Bader charges (16 atoms, 63 k-points, spin-polarised): 60 s on 16 vCPUs (Intel Xeon)."]}}